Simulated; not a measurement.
{"formula": "K2PO4", "space_group": "P2_1/c", "property": "band gap", "method": {"name": "HSE06, without phonons or spin–orbit coupling, but for the values that name the coupling", "program": "dft"}, "notes": ["HSE06's band edges were sought on its k-mesh, at points where the ground state's bands lie at or near their edges, and where its own levels pointed to a narrower gap. So a place that symmetry doesn't fix is usually taken from those bands, and is only rough.", "Coordinates of k are in the reciprocal axes of the conventional cell."], "structure": {"cell": {"a": 5.886, "b": 10.195, "c": 7.349, "beta": 99.56}, "sites": [["K", "4e", 0.2379, 0.23, 0.4734], ["K", "4e", 0.2519, 0.5841, 0.3285], ["P", "4e", 0.277, 0.5756, 0.7796], ["O", "4e", 0.0688, 0.651, 0.8177], ["O", "4e", 0.2248, 0.0536, 0.1793], ["O", "4e", 0.3913, 0.5378, 0.9995], ["O", "4e", 0.4568, 0.6557, 0.7042]], "relaxed_in": "r²SCAN", "starting_structure": "a calculated one from the Materials Project"}, "values": {"band_gap_eV": 5.86, "gap_type": "indirect", "valence_top_at": "near k = (0.1, 0, −0.4)", "conduction_bottom_at": "zone-boundary point k = (0.5, 0, 0)", "least_direct_gap_eV": 5.94, "least_direct_gap_at": "zone-boundary point k = (0.5, 0, 0)", "band_gap_with_spin_orbit_eV": 5.86}, "ground_state": {"method": "r²SCAN", "program": "dft", "energy_above_hull_meV_per_atom": 36, "band_gap_eV": 4.3, "magnetic_order": "none"}, "notes_on_the_results": {"notes": ["Spin–orbit coupling doesn't change the gap in r²SCAN on this structure, and so is taken not to change HSE06's."], "on_the_method": {"known_error": "In our tests on crystals other than halides to which it gave 4 to 6 eV, HSE06 missed 14 measured band gaps by 0.4 eV on average, nearly always too narrow, and 28 edges of absorption by as much, either way."}}, "run_times": {"this_property": ["HSE06 single point with band energies (28 atoms, 12 k-points, bands at 7 k-points): 40 s on 16 vCPUs (AMD EPYC).", "r²SCAN+SOC single point with band energies (28 atoms, 24 k-points, with a search for the band edges over many further k-points): 29 s on 16 vCPUs (AMD EPYC).", "Together these used 18 vCPU-minutes.", "Of these, the runs added for a study of the band edges with spin–orbit coupling (methods run: r²SCAN+SOC) used 7.7 vCPU-minutes.", "A calculation may also rest on runs that weren't added for it."]}}